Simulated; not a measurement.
{"formula": "ZrSn2", "space_group": "Fddd", "property": "electron–phonon coupling and superconductivity", "method": {"name": "Harmonic phonons and their coupling to the electrons by linear response in PBEsol, with spin–orbit coupling, and then the isotropic Eliashberg equations, with an assumed μ* of 0.13, the conventional value (arXiv:cond-mat/9604124), which we take at the phonons' root mean square energy", "program": "dft", "known_error": "In our tests on 11 heavy superconductors it gave 0.4 to 3.4 times the measured transition temperatures, and typically 0.8 times."}, "notes": ["The mesh of phonons stands for a supercell 11 Å wide. The electrons' smearing of 0.4 eV, with which the phonons were calculated, can hide a weak charge-density wave. For the sums over the Fermi surface, the phonons and their coupling were interpolated onto a much denser mesh.", "A transition temperature of zero means that none was found down to 0.1 K.", "It's in PBEsol since we don't run r²SCAN's linear response with spin–orbit coupling."], "caution": "Some of these results are doubtful; see the notes after them.", "values": {"electron_phonon_coupling_lambda": 0.26, "lambda_by_the_element_that_moves": {"Zr": 0.08, "Sn": 0.18}, "three_lowest_branches_share_of_lambda_percent": 22, "most_strongly_coupled_share_of_the_zone_that_gives_half_of_lambda_percent": 41, "superconducting_temperature_K": 0.0, "superconducting_temperature_at_other_mu_star_K": {"0.10": 0, "0.16": 0}, "superconducting_temperature_anisotropic_K": 0.0, "sommerfeld_coefficient_with_phonon_enhancement_mJ_per_K2_per_mol_of_formula_units": 3.1, "states_of_both_spins_at_fermi_level_per_eV_per_atom": 0.35, "plasma_energy_eV": 4.5, "root_mean_square_fermi_speed_1e6_m_per_s": 0.71, "coupling_weighted_logarithmic_mean_phonon_energy_meV": 14, "coupling_weighted_root_mean_square_phonon_energy_meV": 16, "lambda_times_mean_square_phonon_energy_meV2": 69, "phonon_energy_below_which_half_of_lambda_lies_meV": 15, "highest_phonon_energy_meV": 27}, "structure": {"origin_choice": 2, "cell": {"a": 5.692, "b": 9.658, "c": 9.952}, "sites": [["Zr", "8a", 0.125, 0.125, 0.125], ["Sn", "16f", 0.125, 0.456, 0.125]], "relaxed_in": "r²SCAN", "starting_structure": "a calculated one from the Materials Project"}, "ground_state": {"method": "r²SCAN", "program": "dft", "energy_above_hull_meV_per_atom": 0, "magnetic_order": "none"}, "notes_on_the_results": {"notes": ["The values aren't for the structure given, but for the one to which it relaxes again in PBEsol without spin–orbit coupling, where its volume is 2.8% smaller.", "With an eighth of the points on the mesh for the Fermi surface, λ comes out within 1%. The full mesh's density of states is within 3% of the converged one. The phonons' own mesh wasn't refined.", "The remaining notes are on the crystal's structure and ground state.", "Learned potentials relaxed some other structures of this formula and put them higher, and DFT didn't calculate them, so one may still be lower."]}, "run_times": {"this_property": ["PBEsol single point, 2 runs (6 atoms): 5 s (4×4×4 k-mesh) and 15 s (9×9×9 k-mesh) on 4 vCPUs (Intel Xeon 6975P-C).", "PBEsol relaxation (6 atoms, 288 k-points, 6 steps): 20 s on 4 vCPUs (Intel Xeon Platinum 8259CL).", "PBEsol+SOC DFPT electron–phonon coupling with its ground state, Boltzmann resistivity and Eliashberg equations (6 atoms, 6×6×6 k-mesh, 2×2×2 q-mesh, 16×16×16 fine k- and q-mesh): 27 min on 60 vCPUs (Intel Xeon).", "Together these used 27 vCPU-hours."]}}